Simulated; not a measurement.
{"material": "amorphous Bi₅₉La₄₁ oxide", "family": "optical oxide films and glasses", "design": {"base": "Bi", "second": "La", "second_percent": 41, "third": null, "third_percent": 0, "fourth": null, "fourth_percent": 0}, "nominal_atomic_percent": {"Bi": 23.6, "La": 16.4, "O": 60.0}, "method": "One cell of this glass, which learned potentials quenched from the melt and DFT then relaxed. One cell's values scatter about the glass's. Springs kept the hot anions from pairing. So fast a quench leaves more disorder than a real glass has, and the composition may really crystallise or unmix. VASP then calculated the cells in r²SCAN+rVV10 at one k-point, without spin. A cell counts as relaxed if no force is over 0.15 eV/Å. A learned potential proposes how the ions follow a strain or a field, and directions in which it slides are pinned. That can leave one cell's modulus a fifth too high. The moduli are Voigt's averages, an upper bound. Neighbours are counted within 1.32 times the cation's usual distance to its three nearest anions, and their means are over the cations. The mean bond length averages each kind of bond's median. The formation energy is from the elements' crystals and molecules, whose runs had their own cutoff and k-meshes, with no correction. ε∞ and the Born charges are plain r²SCAN's. ε∞ and the Born charges are from our DFT code, by perturbation theory on a 3×3×3 mesh, and the ions' part of κ from its r²SCAN+rVV10 forces at one k-point. For the charges and the ions' part, our DFT code first relaxed each cell's atoms and volume again, in r²SCAN+rVV10. ε∞, the other values and any relaxed structure shown are of the cells as VASP had relaxed them. The spectrum is VASP's r²SCAN+U, with a U of 3 eV on La's 4f shell, in Dudarev's form. It is of independent electrons on a 2×2×2 mesh, with the empty bands raised by HSE06's shift from r²SCAN+U's levels. Tauc's line is fitted where α is 30,000 to 200,000 per cm, and no gap is given where it ends well below the cells' lowest transitions. The index is at 633 nm, from our DFT code's ε∞, with that spectrum's dispersion.", "check_against_measurements": {"summary": "Against measurements on dense films and bulk glasses of oxides and oxynitrides, this method's mean error, and its root-mean-square error in a change, were: density 1% low and 5% (45 cases); Young's modulus 18% low and 21% (29 cases); index 1% high and 3% (34 cases); dielectric constant κ 3% low and 37% (76 cases); Tauc gap 13% low and 23% (31 cases, and 1 with no value). Over amorphous materials of all sorts, they were 1% high and 2% for 50 bond lengths, and 1% high and 13% for 53 coordination numbers. No formation energy or thermal conductivity was compared. Those cases had ε∞, the Born charges and the forces from VASP, so the index and κ with our DFT code's haven't been compared with measurements. Those cases had no U on La, so the Tauc gap and the index with it haven't been compared with measurements.", "properties": {"density": {"bar": "met", "least_change_taken_as_resolved": "12%"}, "Young's modulus": {"bar": "missed, with an error in a change of 21% (23% among films), against a bar of 11% and 64% for predicting no change", "least_change_taken_as_resolved": "26%"}, "refractive index": {"bar": "missed, with an error in a change of 4.1% among films, against a bar of 3.5% and 19% for predicting no change", "least_change_taken_as_resolved": "7%"}, "dielectric constant κ": {"bar": "missed, with an error in a change of 37% (45% among films), against a bar of 15% and 90% for predicting no change", "least_change_taken_as_resolved": "57%"}, "Tauc gap": {"bar": "missed, with an error in a change of 23%, against a bar of 9% and 39% for predicting no change", "least_change_taken_as_resolved": "26%"}, "mean bond length": {"bar": "missed, with an error in a change of 2.7% among films, against a bar of 2% and 22% for predicting no change", "least_change_taken_as_resolved": "4%"}, "mean coordination number": {"bar": "missed, with an error in a change of 13% (15% among films), against a bar of 10% and 69% for predicting no change", "least_change_taken_as_resolved": "17%"}}}, "known_limit": "In the comparison with measurements, five of nine films with much La or Zr had a calculated κ of 1.6 to 1.8 times the measured one, though two of LaLuO₃ had a third too little. So a rise in κ that comes from adding either may not be real.", "atoms_in_the_cell": {"Bi": 24, "La": 16, "O": 60}, "density_g_per_cm3": 7.063, "youngs_modulus_gpa": null, "mean_coordination": 5.4, "mean_bond_length_angstrom": 2.34, "formation_energy_ev_per_atom": -2.22, "static_dielectric_constant": 23.063, "refractive_index": 2.196, "tauc_gap_ev": 3.172, "bulk_modulus_gpa": null, "shear_modulus_gpa": null, "electronic_dielectric_constant": 4.523, "hse06_gap_between_levels_at_gamma_ev": 3.386, "failures": [], "structure_from_the_learned_potential": {"cubic_cell_side_angstrom": 12.745, "positions_angstrom": {"Bi": [[9.281, 7.579, 8.641], [1.049, 3.729, 11.417], [11.046, 7.702, 0.954], [1.859, 11.087, 1.121], [9.516, 1.97, 8.733], [12.132, 1.513, 1.328], [1.745, 11.319, 10.266], [5.046, 11.802, 7.442], [6.169, 2.619, 7.561], [3.946, 8.594, 6.443], [7.87, 0.1, 5.123], [10.009, 4.253, 12.363], [1.347, 1.386, 7.307], [3.641, 2.042, 10.141], [8.553, 4.288, 4.884], [4.074, 0.828, 0.911], [8.358, 11.387, 8.745], [11.097, 1.687, 4.822], [3.119, 5.713, 3.885], [5.01, 8.264, 0.591], [10.684, 7.039, 4.866], [8.166, 9.724, 0.805], [11.93, 9.25, 10.252], [1.476, 8.592, 3.512]], "La": [[6.41, 6.096, 7.164], [4.863, 2.11, 4.232], [7.004, 2.807, 11.134], [7.854, 6.314, 1.914], [4.242, 4.496, 0.806], [8.084, 9.146, 5.526], [5.353, 11.06, 3.245], [11.395, 10.648, 3.305], [6.521, 11.972, 11.713], [3.988, 5.465, 9.915], [1.815, 7.355, 12.648], [12.325, 4.869, 2.506], [5.436, 8.805, 9.793], [7.907, 2.164, 1.848], [11.549, 10.644, 7.0], [2.179, 11.963, 4.66]], "O": [[7.491, 4.265, 3.076], [7.105, 11.196, 7.035], [6.704, 8.862, 2.077], [7.999, 4.146, 0.159], [9.185, 9.496, 7.817], [0.83, 11.802, 12.086], [4.295, 10.873, 5.587], [11.838, 8.627, 8.308], [9.192, 3.324, 10.356], [7.435, 10.958, 4.238], [5.92, 4.499, 8.801], [5.89, 3.838, 5.89], [3.028, 10.041, 3.159], [7.638, 1.123, 12.54], [12.725, 6.234, 0.464], [9.977, 9.655, 1.892], [5.897, 8.146, 5.88], [10.637, 0.017, 3.77], [0.438, 12.479, 6.397], [4.153, 9.853, 8.074], [2.387, 3.8, 9.528], [8.817, 6.837, 6.77], [6.23, 9.388, 11.995], [8.75, 7.84, 0.228], [0.725, 12.097, 2.511], [6.01, 11.124, 9.612], [4.404, 7.031, 8.036], [2.429, 5.177, 11.987], [12.624, 11.065, 9.371], [9.887, 12.302, 7.578], [10.31, 2.646, 0.99], [3.669, 3.897, 3.12], [10.379, 9.739, 5.198], [2.941, 1.165, 6.011], [10.573, 4.94, 4.304], [2.928, 6.485, 1.91], [3.841, 0.225, 3.278], [6.032, 0.833, 6.017], [8.79, 7.246, 4.013], [7.817, 0.95, 9.39], [5.33, 11.834, 1.025], [9.194, 2.374, 4.217], [10.157, 5.757, 1.366], [12.223, 2.425, 3.225], [0.551, 10.042, 4.733], [6.773, 0.794, 3.425], [11.774, 7.528, 3.022], [8.277, 2.906, 7.299], [0.44, 3.24, 0.803], [7.194, 7.558, 8.957], [4.842, 3.773, 11.362], [0.758, 9.269, 1.557], [1.128, 5.405, 4.066], [1.107, 8.861, 10.87], [4.095, 7.465, 11.363], [4.87, 0.809, 11.553], [5.746, 6.306, 0.841], [2.086, 0.478, 9.113], [5.353, 2.384, 1.493], [2.391, 2.162, 11.819]]}}, "structure_relaxed_by_dft": {"cubic_cell_side_angstrom": 12.445, "positions_angstrom": {"Bi": [[9.229, 7.46, 8.689], [0.831, 3.442, 11.107], [10.736, 7.48, 1.013], [1.733, 10.626, 0.93], [9.478, 1.923, 8.485], [11.965, 1.118, 1.229], [1.731, 11.817, 10.217], [4.913, 11.575, 7.232], [6.157, 2.436, 7.327], [3.846, 8.383, 6.236], [7.911, 0.058, 4.889], [9.815, 4.417, 11.993], [1.38, 1.695, 6.91], [3.656, 2.028, 9.627], [8.356, 4.166, 4.813], [3.876, 0.835, 0.855], [8.172, 11.123, 8.543], [10.947, 1.646, 4.814], [2.921, 5.499, 3.93], [4.705, 8.136, 0.639], [10.633, 6.67, 4.929], [7.937, 9.447, 0.791], [11.571, 9.877, 10.569], [1.433, 8.33, 3.507]], "La": [[6.407, 5.908, 7.117], [4.903, 2.177, 4.016], [6.86, 2.897, 10.803], [7.574, 6.142, 1.949], [4.05, 4.382, 0.805], [7.989, 8.832, 5.427], [5.346, 10.846, 3.145], [11.114, 10.307, 3.317], [6.371, 11.763, 11.401], [3.764, 5.331, 9.642], [1.524, 7.052, 12.328], [12.024, 4.46, 2.412], [5.241, 8.601, 9.571], [7.879, 2.17, 1.737], [11.395, 10.441, 6.978], [2.114, 11.825, 4.438]], "O": [[7.1, 4.097, 3.032], [6.968, 10.906, 6.806], [6.462, 8.624, 2.073], [7.763, 4.161, 0.146], [9.031, 9.282, 7.648], [0.375, 11.815, 12.005], [4.204, 10.619, 5.359], [11.471, 8.824, 8.754], [9.066, 3.357, 10.043], [7.514, 10.563, 4.001], [5.817, 4.359, 8.749], [5.792, 3.839, 5.778], [2.908, 9.828, 2.889], [7.568, 1.131, 12.148], [12.25, 5.641, 0.238], [9.611, 9.084, 2.092], [5.809, 7.874, 5.728], [10.314, 12.35, 3.853], [0.283, 0.104, 5.968], [3.953, 9.67, 7.872], [2.172, 3.662, 9.178], [8.865, 6.55, 6.831], [6.052, 9.158, 11.754], [8.56, 7.59, 0.11], [0.725, 11.852, 2.369], [5.891, 10.88, 9.314], [4.296, 6.864, 7.88], [2.248, 4.891, 11.648], [12.347, 11.4, 9.258], [9.716, 12.093, 7.379], [10.335, 2.845, 0.875], [3.413, 3.734, 3.005], [10.315, 9.294, 5.202], [2.969, 1.407, 5.61], [10.491, 4.557, 4.342], [2.611, 6.366, 1.929], [3.787, 0.293, 3.057], [5.981, 0.858, 5.761], [8.66, 6.786, 4.101], [7.651, 0.996, 9.057], [5.043, 11.484, 0.872], [8.961, 2.245, 4.054], [9.864, 5.604, 1.554], [12.144, 2.124, 3.166], [0.6, 9.865, 4.759], [6.726, 0.602, 3.16], [11.645, 7.241, 3.039], [8.259, 2.852, 7.001], [0.883, 2.692, 0.741], [7.081, 7.458, 8.86], [4.538, 3.56, 11.085], [0.517, 9.011, 1.649], [0.949, 5.143, 4.191], [0.959, 9.121, 11.223], [3.773, 7.279, 11.132], [4.711, 0.791, 11.116], [5.47, 6.196, 0.867], [2.309, 0.422, 8.319], [5.258, 2.343, 1.389], [1.967, 1.525, 10.859]]}}, "notes_on_the_results": {"why_null": "Values of youngs_modulus_gpa, bulk_modulus_gpa and shear_modulus_gpa that aren't known to be sound are left out."}, "run_times": ["r²SCAN response to a field in our DFT code, 6 runs (100 atoms): 41 to 56 s each on one H100.", "r²SCAN+rVV10 relaxation in our DFT code, 3 runs (100 atoms): 70 to 237 s each on 8 vCPUs (AMD EPYC).", "r²SCAN+rVV10 force constants in our DFT code, along moves proposed by the learned potential PET-MAD-S 1.6, 3 runs (100 atoms): 188 to 501 s each on 8 vCPUs (AMD EPYC, Intel Xeon)."]}